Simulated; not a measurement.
{"formula": "BaSi7N10", "space_group": "Pc", "property": "point defect", "of": {"defect": "O on N's site", "site": ["N", "2a", 0.2154, 0.159, 0.3417]}, "method": {"name": "r²SCAN supercell at one k-point, searched from several starting structures in PBEsol, corrected for its size, and set against HSE06's band edges", "program": "VASP 6.6.1, with our DFT code for the band edges and the permittivity, and pydefect 0.10.1 for the correction", "known_error": "Twenty donors' levels were 0.15 eV from measured ones on average, but the seven deeper than 0.1 eV were 0.4 off and the worst 1.4; formation energies were 0.5 eV off for Schottky and Frenkel pairs, nearly all in halides, and a like calculation of neutral oxygen vacancies was 0.8 eV off."}, "notes": ["The remaining notes are on the crystal's structure and ground state.", "The gap in r²SCAN is typically 20 to 30% too narrow, by our tests."], "caution": "Some of these results are doubtful; see the notes after them.", "structure": {"cell": {"a": 6.873, "b": 6.718, "c": 9.626, "beta": 106.22}, "sites": [["Ba", "2a", 0.0003, 0.0947, 0.0009], ["Si", "2a", 0.1103, 0.3759, 0.3648], ["Si", "2a", 0.2932, 0.3655, 0.6798], ["Si", "2a", 0.4202, 0.0269, 0.3442], ["Si", "2a", 0.476, 0.3713, 0.9851], ["Si", "2a", 0.603, 0.0276, 0.6563], ["Si", "2a", 0.6635, 0.3814, 0.2888], ["Si", "2a", 0.8508, 0.3939, 0.5996], ["N", "2a", 0.0718, 0.3885, 0.5407], ["N", "2a", 0.2154, 0.159, 0.3417], ["N", "2a", 0.2559, 0.4156, 0.8487], ["N", "2a", 0.3913, 0.1324, 0.6963], ["N", "2a", 0.4616, 0.4629, 0.1487], ["N", "2a", 0.5137, 0.1171, 0.0003], ["N", "2a", 0.6379, 0.1307, 0.307], ["N", "2a", 0.6744, 0.4996, 0.9486], ["N", "2a", 0.8009, 0.1678, 0.6546], ["N", "2a", 0.881, 0.4223, 0.2352]], "relaxed_in": "r²SCAN", "starting_structure": "a calculated one from the Materials Project"}, "values": {"host_band_gap_eV": 5.27, "stable_charges": [1, -1], "transition_levels": [{"charges": "+1/-1", "above_valence_band_eV": 4.26, "below_conduction_band_eV": 1.01}], "formation_energy_with_fermi_level_at_valence_band_top_eV": {"+1": -2.17, "0": 2.21, "-1": 6.36}, "formation_energy_with_fermi_level_in_mid_gap_eV": 0.47, "growth_for_these_energies": {"favours_the_defect": "most", "chemical_potentials_from_elements_at_0_K_eV": {"O": -4.93, "N": -2.09}, "in_equilibrium_with": ["solid Si₃N₄ from the Materials Project", "solid BaSi₆N₈ from the Materials Project", "solid BaSi₆ON₈ from the Materials Project"]}, "capture_of_a_carrier": {"charge_before": -1, "captures": "hole", "zero_phonon_line_eV": 4.15, "relaxation_energy_eV": 1.65, "mean_phonon_energy_meV": 61, "huang_rhys_factor": 27.1, "classical_barrier_to_nonradiative_capture_eV": 0.95, "emission_peak_if_radiative_eV": 2.5, "emission_width_at_300_K_eV": 0.82}}, "ground_state": {"method": "r²SCAN", "program": "our DFT code", "energy_above_hull_meV_per_atom": 0, "magnetic_order": "none"}, "notes_on_the_results": {"notes": ["Charges from +1 to −1 were calculated, in a supercell of 72 atoms whose images lie 9.6 Å apart. There, at one mean-value k-point, away from Γ, VASP relaxed 13 defect structures with PBEsol, and then, with r²SCAN, the best at each charge that the defect held. A relaxation stops, often at its first step in the second functional, once it is predicted to gain under 4 meV more in the first or 8 meV in the second, and that gain is counted. One that runs out of steps may have up to 50 meV left. The size correction (after Kumagai and Oba) uses a static permittivity of 10.6 to 13.8 by axis. Of three sites it is on the one that is lowest at a charge of +1, by 0.75 and 1.23 eV in PBEsol. Its other charges were started only there, and on another site its levels may differ. Of the ten sites that N has, only three were calculated.", "Aligned by the mean electrostatic potential, HSE06's valence-band top lies 0.64 eV below r²SCAN's, and its conduction-band bottom 0.17 eV above r²SCAN's, whose gap is 4.46 eV with the supercell's settings. Unless it is said below, a deep level stays put while those edges move, so its depth changes by that edge's shift.", "The level (+1/−1) takes more than one electron at once (negative U), and there the charge 0 lies 0.11 eV higher.", "At a charge of +1, it has 2 Si at 1.68 Å, where N had 2 Si at 1.66 Å. At a charge of −1, it has 1 Si at 1.60 Å, where N had 2 Si at 1.66 Å (of which 1 Si is now 2.44 Å away), and lies 0.8 Å off the site.", "At a charge of −1 the defect can capture a hole from the valence-band top, which frees 4.15 eV. The atoms then move, by 4.0 amu^½ Å in mass-weighted distance, and give 1.65 eV to phonons, so the emission peaks at 2.50 eV. Of that relaxation, 0.32 eV is the correction for the cell's size, mostly for the ions' polarisation beyond it. The motion and its forces are only those within the cell. By the forces that set off that motion, the phonons' mean energy is 61 meV, and so the Huang–Rhys factor is 27. That makes the band 0.75 eV wide at half its height in the cold, and 0.82 eV at 300 K. The two states' parabolas cross 0.95 eV up, which is the classical barrier to capture without light. Any error in HSE06's gap passes into these energies. This capture is at the level (0/−1), 4.15 eV above the valence-band top and 1.12 eV below the conduction-band bottom. That isn't among the levels above, since the state at a charge of 0 misses being stable by 0.11 eV where it comes nearest. In that state, with one unpaired electron and 52% of the atoms' spin on one Si and one O, it has 2 Si at 1.67 to 1.79 Å, where N had 2 Si at 1.66 Å. Stiff modes rule the phonons' mean energy, so the Huang–Rhys factor is a lower bound. The hole is taken from its band's edge, though by this method it first traps itself in this crystal, by 0.48 eV, which would lower the zero-phonon line by as much. In our tests in GaN, this method's emission peaks were 0.15 to 0.9 eV too low.", "N₂ and O₂ are taken as no richer than at 1000 K and 1 bar, and all else is at 0 K. With the Fermi level less than 2.17 eV above the valence-band top its energy is below zero, so it would form until it had pushed the Fermi level back.", "Only the nearest neighbours are listed, so longer bonds may be left out. HSE06 often makes so wide a gap too narrow, by a few tenths of an eV or, in the widest, by over 2 eV, so levels may lie further from one edge or both than is given, and one just inside the true gap may be missed. The edges' error also passes into the formation energies of charged states, and of those with a shallow or localised carrier."]}, "run_times": {"this_property": ["Our DFT code, r²SCAN single point (36 atoms, 24 k-points): 26 s on 4 vCPUs (AMD EPYC).", "Our DFT code, HSE06 single point with band energies (36 atoms, 12 k-points, bands at 1 k-point): 98 s on 16 vCPUs (AMD EPYC).", "Our DFT code, r²SCAN single point with band energies (36 atoms, 48 k-points, bands at 4 k-points): 15 s on 16 vCPUs (AMD EPYC).", "Our DFT code, r²SCAN DFPT Γ-point phonons, permittivity and Born charges with their ground state (36 atoms, 24 k-points, further k-points of its own for the field's response): 1.8 min on 16 vCPUs (AMD EPYC).", "pydefect, finite-size charge corrections, 13 runs: 2 to 3 s each on 4 vCPUs (AMD EPYC), summing to 37 s.", "Its runs, timed or not, include those on the perfect crystal, and any on an element, but not those behind its hull of competing phases."]}}